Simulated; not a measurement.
{"formula": "TiPdAg", "space_group": "I4mm", "property": "electric field gradients and quadrupole couplings", "method": {"name": "r²SCAN", "program": "our DFT code", "known_error": "In our tests on 74 crystals, 83 quadrupole couplings of various elements lay typically 10% from the measured ones, and within 25% four times in five, though small ones can be far off."}, "notes": ["The gradients are for atoms at rest. Vzz is the tensor's principal value of largest size. A coupling is the size of eQVzz/h, for the isotope's tabulated quadrupole moment Q (Stone, IAEA, INDC(NDS)-0833, 2021).", "The gradient at Pd is what is left of large parts that cancel. In our repeats of gradients over 0.3 × 10²¹ V/m² that passed our other checks, our DFT code's and VASP's sizes differed by over a quarter at 3 of 36 sites of Pd and 12 of 55 of Pt."], "caution": "Some of these results are doubtful; see the notes after them.", "values": {"sites": {"Ti": {"Vzz_1e21_V_per_m2": 0.84, "asymmetry": 0.0, "Vzz_axis": "along c (towards a neighbouring Ag)", "isotope": "49Ti", "quadrupole_coupling_size_MHz": 5.01, "highest_NQR_line_MHz": 1.07}, "Pd": {"Vzz_1e21_V_per_m2": -5.95, "asymmetry": 0.0, "isotope": "105Pd", "quadrupole_coupling_size_MHz": 95.0, "highest_NQR_line_MHz": 28.5}, "Ag": {"Vzz_1e21_V_per_m2": -4.59, "asymmetry": 0.0}}}, "structure": {"cell": {"a": 3.331, "c": 8.644}, "sites": [["Ti", "2a", 0, 0, 0], ["Pd", "2a", 0, 0, 0.3541], ["Ag", "2a", 0, 0, 0.6759]], "relaxed_in": "r²SCAN", "starting_structure": "a guess, made by putting other elements into a structure that a learned potential had relaxed, and scaling its cell"}, "ground_state": {"method": "r²SCAN", "program": "our DFT code", "energy_above_hull_meV_per_atom": 31, "magnetic_order": "none"}, "notes_on_the_results": {"notes": ["At Pd and Ag, a coarser mesh of k-points may change the gradient by up to a quarter, or by 0.04 × 10²¹ V/m² where it is small."]}, "run_times": {"this_property": ["Our DFT code, r²SCAN single point with electric field gradients (3 atoms, 21,952 k-points): 23 s on 16 vCPUs (Intel Xeon).", "Our DFT code, r²SCAN single point with electric field gradients (3 atoms, 9,000 k-points): 22 s on 4 vCPUs (AMD EPYC).", "Together these used 7.6 vCPU-minutes."]}}